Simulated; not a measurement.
{"formula": "TcAl4", "space_group": "Cm", "property": "electric field gradients and quadrupole couplings", "method": {"name": "r²SCAN", "program": "dft", "known_error": "In our tests on 74 crystals, 83 quadrupole couplings of various elements lay typically 10% from the measured ones, and within 25% four times in five, though small ones can be far off."}, "notes": ["The gradients are for atoms at rest. Vzz is the tensor's principal value of largest size. A coupling is the size of eQVzz/h, for the isotope's tabulated quadrupole moment Q (Stone, IAEA, INDC(NDS)-0833, 2021). A site's number counts its element's sites in the structure's order."], "caution": "Some of these results are doubtful; see the notes after them.", "structure": {"cell": {"a": 5.161, "b": 17.501, "c": 5.11, "beta": 100.54}, "sites": [["Tc", "2a", 0, 0, 0], ["Tc", "4b", 0.1553, 0.3622, 0.6652], ["Al", "2a", 0.4941, 0, 0.8479], ["Al", "2a", 0.8387, 0, 0.485], ["Al", "4b", 0.165, 0.1191, 0.7751], ["Al", "4b", 0.2938, 0.2323, 0.4086], ["Al", "4b", 0.3173, 0.3739, 0.1878], ["Al", "4b", 0.3358, 0.0762, 0.3085], ["Al", "4b", 0.4662, 0.248, 0.9268]], "relaxed_in": "r²SCAN", "starting_structure": "a calculated one from the Materials Project"}, "values": {"sites": {"Tc1": {"Vzz_1e21_V_per_m2": -5.13, "asymmetry": 0.18, "isotope": "99Tc", "quadrupole_coupling_size_MHz": 16.0, "highest_NQR_line_MHz": 2.66}, "Tc2": {"Vzz_1e21_V_per_m2": -2.25, "asymmetry": 0.82, "isotope": "99Tc", "quadrupole_coupling_size_MHz": 7.02, "highest_NQR_line_MHz": 1.1}, "Al1": {"Vzz_1e21_V_per_m2": 2.88, "asymmetry": 0.72, "Vzz_axis": "at 70° to its shortest bond (to Tc)", "isotope": "27Al", "quadrupole_coupling_size_MHz": 10.2, "highest_NQR_line_MHz": 2.83}, "Al2": {"Vzz_1e21_V_per_m2": -2.59, "asymmetry": 0.93, "Vzz_axis": "along c", "isotope": "27Al", "quadrupole_coupling_size_MHz": 9.18, "highest_NQR_line_MHz": 2.46}, "Al3": {"Vzz_1e21_V_per_m2": 3.26, "asymmetry": 0.73, "Vzz_axis": "at 83° to its shortest bond (to Tc)", "isotope": "27Al", "quadrupole_coupling_size_MHz": 11.5, "highest_NQR_line_MHz": 3.19}, "Al4": {"Vzz_1e21_V_per_m2": -2.24, "asymmetry": 0.65, "Vzz_axis": "towards a neighbouring Tc", "isotope": "27Al", "quadrupole_coupling_size_MHz": 7.95, "highest_NQR_line_MHz": 2.23}, "Al5": {"Vzz_1e21_V_per_m2": -2.68, "asymmetry": 0.9, "Vzz_axis": "at 46° to its shortest bond (to Tc)", "isotope": "27Al", "quadrupole_coupling_size_MHz": 9.49, "highest_NQR_line_MHz": 2.55}, "Al6": {"Vzz_1e21_V_per_m2": -5.68, "asymmetry": 0.35, "Vzz_axis": "towards a neighbouring Tc", "isotope": "27Al", "quadrupole_coupling_size_MHz": 20.1, "highest_NQR_line_MHz": 5.9}, "Al7": {"Vzz_1e21_V_per_m2": -1.42, "asymmetry": 0.22, "Vzz_axis": "at 56° to its shortest bond (to Al)", "isotope": "27Al", "quadrupole_coupling_size_MHz": 5.04, "highest_NQR_line_MHz": 1.5}}}, "ground_state": {"method": "r²SCAN", "program": "dft", "energy_above_hull_meV_per_atom": 0, "magnetic_order": "none"}, "notes_on_the_results": {"notes": ["By Löwdin's projections, Al1's p orbital along the axis of Vzz holds 0.61 electrons, and the two across it 0.76 each on average; Al3's p orbital along the axis of Vzz holds 0.61 electrons, and the two across it 0.76 each on average; Al6's p orbital along the axis of Vzz holds 0.84 electrons, and the two across it 0.61 each on average. These counts move charge from anions to cations, so they compare only between sites with like neighbours, and to about 0.03 electron. In our tests such counts followed large changes of a gradient, but not always those of about 10%.", "At Tc1 and Tc2, a coarser mesh of k-points may change the gradient by up to a quarter, or by 0.04 × 10²¹ V/m² where it is small.", "Where the asymmetry is near 1, Vzz's sign and axis say little."]}, "run_times": {"this_property": ["r²SCAN single point with electric field gradients, 2 runs (15 atoms): 15 s (448 k-points) and 23 s (880 k-points) on 16 vCPUs (AMD EPYC).", "r²SCAN single point (15 atoms, 448 k-points): 22 s on 16 vCPUs (AMD EPYC).", "Together these used 16 vCPU-minutes."]}}